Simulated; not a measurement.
{"formula": "Tb6Mn23", "space_group": "Fm-3m", "property": "orbital make-up of the electronic states", "method": {"name": "r²SCAN, with Löwdin's projections of the states", "program": "our DFT code", "known_error": "In our tests on 61 crystals, our DFT code and VASP agreed within 0.05 eV on a centre and 1 point on a share nine times in ten, but another choice of orbitals often changes a share by 10 to 60% of itself, and typically moves a centre by 0.1 eV, or by 0.3 for an early metal's d and 0.7 for a metal's p."}, "notes": ["Our DFT code projects the states on free atoms' orbitals, made orthogonal by Löwdin's method, and our own script averages over energy, so counts and shares are approximate.", "A shell's centre is the mean energy of the middle 80% of its filled states, over all its element's atoms, and its marks are the means around their 10% and 90% points. Its count includes its share of the bonds, so a formally empty shell has one too.", "Energies are from the Fermi level, and states are counted down to −12 eV, or −17 for Tb 5d. A shell may have gaps between its marks, so its centre is a mean and needn't be a level. Weight in a distant band can pull a mark far out, and the centre too.", "Densities of states are of both spins, and are converged to about 5%, except beside narrow peaks and in dips. Those at the Fermi level are averaged over about 0.1 eV, so beside a steep edge they take in its tail.", "The rest of the states lies in shells that aren't named, such as most elements' outer s, or in no orbital, as between the atoms. Most metals' empty p shells aren't projected on, so their neighbours' counts and shares take in part of that weight.", "The d shell of Tb is wide enough to take in part of the neighbours' states, so its weight in the filled states and at the Fermi level can be too high.", "The remaining notes are on the crystal's structure and ground state.", "Tb is calculated as trivalent, with its 4f electrons held in the core, so their moment and levels are left out. Its PAW file is pslibrary's, regenerated with an added f projector that was set by agreement with VASP.", "r²SCAN can give a metal moments that are too large, or that the real one lacks, and can choose the wrong order.", "r²SCAN's large moments on Mn made several metals' volumes over 5% too large in our tests."], "structure": {"cell": {"a": 12.759}, "sites": [["Tb", "24e", 0.2958, 0, 0], ["Mn", "4a", 0, 0, 0], ["Mn", "24d", 0, 0.25, 0.25], ["Mn", "32f", 0.1199, 0.1199, 0.1199], ["Mn", "32f", 0.322, 0.322, 0.322]], "relaxed_in": "r²SCAN", "starting_structure": "a calculated one from the Materials Project"}, "values": {"filled_shells": {"Tb 5d": {"electrons_per_atom": 2.4, "centre_eV": -1.95, "lower_mark_eV": -4.4, "upper_mark_eV": -0.3}, "Mn 3d": {"electrons_per_atom": 5.6, "centre_eV": -3.07, "lower_mark_eV": -4.2, "upper_mark_eV": -1.0}}, "states_at_the_fermi_level_per_eV_per_atom": 0.44, "mean_states_per_eV_per_atom_in_ranges_from_the_fermi_level": {"−1.5 to 0 eV": 0.79, "−0.3 to 0 eV": 0.69, "0 to 0.3 eV": 0.66, "0 to 1.5 eV": 1.15}, "shares_at_the_fermi_level_percent": {"Mn 3d": 45, "Tb 5d": 26, "the rest": 29}, "states_at_the_fermi_level_per_eV_per_atom_of_its_element": {"Tb 5d": 0.56, "Mn 3d": 0.25}}, "ground_state": {"method": "r²SCAN", "program": "our DFT code", "energy_above_hull_meV_per_atom": 0, "magnetic_order_without_4f_moments": "ferrimagnetic"}, "notes_on_the_results": {"notes": ["Within 1.5 eV of the Fermi level the density of states, per eV and atom and averaged over about 0.1 eV, is highest (2.00) at the upper end of that range. Within 1.5 eV of the Fermi level it is lowest (0.44) at the Fermi level."]}, "run_times": {"this_property": ["Our DFT code, r²SCAN single point with density of states (29 atoms, 5×5×5 k-mesh, 9×9×9 k-mesh for the density of states, spin-polarised): 83 s on 16 vCPUs (AMD EPYC)."]}}